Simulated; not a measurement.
{"step": "NH* → H* + N*", "face": "Mo₅Si₃(110)", "about": "Part of a network of reactions for the thermal atomic layer deposition of Mo5Si3 on itself. The slab was cut from the crystal at rev-vdW-DF2's lattice (a = 9.661, c = 4.905 Å), and is 6.8 Å thick, with its lowest 39% of atoms held and Si outermost. In rev-vdW-DF2 it had the lowest surface energy of 18 endings of 3 low-index faces that aren't polar, each in its smallest cell, at chemical potentials midway between those of the film's equilibria with its two neighbouring solids. In rev-vdW-DF2's tests of this slab with Cl, CO and an adatom, a finer k-mesh than the energies' moved an energy of adsorption by up to 0.01 eV (0.7%), a wider cell (where the site was the same) by 0.010 eV (0.5%), and more held layers by 0.11 eV (5.8%), where the percentages are of those energies' mean size.", "method": "Plane-wave PAW DFT in our DFT code. rev-vdW-DF2 made the structures and vibrations, from starts that learned potentials proposed, and r²SCAN+rVV10, optB88-vdW and RPBE are single points on those structures. optB88-vdW is close kin to rev-vdW-DF2, so their agreement shows little, and RPBE has no dispersion, so it binds large fragments too weakly. A star marks what is adsorbed. Each fragment is alone in its cell on a clean face, where a film that grows is crowded and rough. Energies are electronic, with no zero-point energy unless they say so. The slab is Mo30Si24, with its lowest 21 atoms held, in a cell of 1.01 nm² by 22.5 Å, with a dipole correction. Its k-mesh is 2×2 shifted for structures and 3×3 for energies, which are extrapolated from a Gaussian smearing of 0.2 eV. Each energy had a search for lower electronic states. rev-vdW-DF2's also tested for a magnet, and the other methods have spin only where it found one. Wavenumbers are with the slab held still, so by the reduced mass the stretch of a bond to one of its atoms is too low, by up to about half where that atom is much the lighter. Reactants and products are each at their lowest found, and apart, from runs that aren't among those timed here. Atoms count as bonded within 1.22 times the sum of their covalent radii plus 0.1 Å, and hollows of different stacking aren't told apart.", "search": "The learned potential PET-MAD began 18 scans and 40 guesses with the bonds half made, and refined the lowest, which it also tried at 24 other places. Another learned potential climbed from 32 copies of the lowest tops. DFT tried 2 of the lowest paths, and a lower one may exist. Moves between sites and conformers are taken to be faster than the step. One calculator jumped between all these structures, which is the likely cause of any warning on its trajectory's energy.", "known_errors": ["Against 15 barriers of small molecules on Ru, Rh, Ir and NiAl, derived from measurements (three are those of functionals that match molecular beams, one of them RPBE), the mean absolute error was 0.41 eV (46% of the mean size) in rev-vdW-DF2, 0.50 (55%) in r²SCAN+rVV10, 0.35 (39%) in optB88-vdW and 0.16 (18%) in RPBE. On average rev-vdW-DF2 put the 7 from the gas 0.56 eV (77%) too low, the 5 splittings on the surface 0.29 eV (31%) too low and the 3 recombinations 0.28 eV (22%) too high. In rev-vdW-DF2, 29 differences between them of over 0.2 eV (0.87 on average) were 58% off, and 86% had the right sign. So rev-vdW-DF2 missed our pass mark (0.2 eV and 25%, with differences under 50% off and 85% right in sign). RPBE met it. Trends between faces are barely tested. No measured case had a halogen, a precursor or a large ligand, or was on Mo or a silicide.", "A random 162 steps were searched again on PET-MAD alone, about three times as hard and from another seed. In rev-vdW-DF2 its top was over 0.1 eV lower (about 14% of a typical barrier) in 24, and that much higher in 11. Only 10 of the lower ones were converged saddles that lead to the products, and those were at most 0.5 eV lower.", "As a test of the program alone, VASP made r²SCAN+rVV10 single points on the same structures for 1099 steps of smaller fragments without spin. Its barriers differed from our DFT code's by a mean 0.004 eV (0.6% of their mean size), and by at most 0.03."], "outcome": "The top is a saddle that was converged on DFT's forces, with a negative curvature along its mode. DFT relaxations from its two sides gave the structures before and after it. Those could stop at 0.05 eV/Å, so either may be a shelf and no true minimum.", "top_above_the_reactants_eV": {"rev-vdW-DF2": 1.55, "r²SCAN+rVV10": 1.63, "optB88-vdW": 1.59, "RPBE": 1.55, "range": "0.08 eV, 5% of their mean size (0.08 eV without RPBE)"}, "reaction_energy_eV": {"rev-vdW-DF2": 0.24, "r²SCAN+rVV10": 0.24, "optB88-vdW": 0.22, "RPBE": 0.23, "range": "0.02 eV, 9% of their mean size (0.02 eV without RPBE)", "signs": "agree"}, "rates": {"about": "By transition-state theory, at kT/h over the highest in free energy of the top and the two sides, with no tunnelling, diffusion or count of equivalent paths. Where two fragments meet, a constant is per site, and is to be multiplied by both coverages. The adsorbate's atoms vibrate harmonically on a rigid slab, with imaginary modes and those under 50 cm⁻¹ raised to that, which understates the entropy of what is loosely bound.", "°C": [200, 300, 400], "forward": {"rev-vdW-DF2_zero_point_change_to_the_top_eV": -0.17, "rev-vdW-DF2_prefactor_over_the_top_at_300_°C_per_s": "1.1e+13", "log10_rate_constant_per_s": {"rev-vdW-DF2": [-1.7, 0.9, 2.8], "r²SCAN+rVV10": [-2.6, 0.2, 2.2], "optB88-vdW": [-2.2, 0.5, 2.4], "RPBE": [-1.7, 0.9, 2.8], "range": [0.9, 0.7, 0.6], "range_without_RPBE": [0.9, 0.7, 0.6]}}, "backward": {"rev-vdW-DF2_zero_point_change_to_the_top_eV": -0.05, "rev-vdW-DF2_prefactor_over_the_top_at_300_°C_per_s": "1.1e+13", "log10_rate_constant_per_s": {"rev-vdW-DF2": [-0.4, 2.0, 3.7], "r²SCAN+rVV10": [-1.3, 1.2, 3.0], "optB88-vdW": [-1.1, 1.4, 3.2], "RPBE": [-0.5, 1.9, 3.6], "range": [0.9, 0.8, 0.7], "range_without_RPBE": [0.9, 0.8, 0.7]}}}, "in_rev-vdW-DF2": {"apart": {"NH*": "N to 2 Mo and 1 Si", "H*": "H to 2 Mo", "N*": "N to 2 Mo and 1 Si"}, "along_the_path": {"before": {"eV_against_the_top_on_the_structures_mesh": -1.54, "parting_N1–H2_Å": 1.02, "bonded": "N to 2 Mo and 1 Si"}, "top": {"eV_against_the_top_on_the_structures_mesh": 0.0, "parting_N1–H2_Å": 1.52, "bonded": "N to 2 Mo and 1 Si; H to 1 Mo"}, "after": {"eV_against_the_top_on_the_structures_mesh": -0.5, "parting_N1–H2_Å": 2.38, "bonded": "N to 2 Mo and 1 Si; H to 1 Mo and 1 Si"}}, "at_the_top": {"bonds_to_the_slab_Å": {"N1–Si(s)": [1.81], "N1–Mo(s)": [2.02, 2.13], "H2–Mo(s)": [1.82]}, "bader_charge_e": -1.47, "bader_charges_e": {"N1": -1.47, "H2": -0.0}, "work_function_eV": {"clean": 4.92, "with_it": 4.92}, "d_band_centre_of_the_bonded_atoms_when_clean_eV": -0.32, "largest_move_of_a_slab_atom_Å": 0.15, "wavenumbers_cm-1": "1254i 383 486 506 716 1499", "structure_Å": "N1 0.00 0.00 0.19; H2 -1.01 -1.09 0.53; Si(s) -1.08 1.04 -0.84; Mo(s) 1.68 0.29 -0.90; Mo(s) -0.18 -1.80 -0.94"}}, "run_times": ["a search for a fragment's poses with the learned potential PET-MAD (56 atoms): 152 s on 16 vCPUs (Intel Xeon).", "a search for a step's saddles with the learned potential PET-MAD (56 atoms): 693 s on 16 vCPUs (AMD EPYC).", "rev-vdW-DF2 search for a saddle and its ends in our DFT code, with the learned potential PET-MAD choosing the steps (56 atoms): 517 s on 16 vCPUs (Intel Xeon).", "rev-vdW-DF2 relaxation of a slab in our DFT code (54 atoms): 20 s on 16 vCPUs (AMD EPYC).", "rev-vdW-DF2 single point on a slab in our DFT code, with a search for lower electronic states, 3 runs (54 to 56 atoms): 14 to 254 s each on 16 vCPUs (AMD EPYC, Intel Xeon).", "r²SCAN+rVV10 single point on a slab in our DFT code, with a search for lower electronic states, 2 runs (54 to 56 atoms): 105 to 338 s each on 16 vCPUs (Intel Xeon).", "optB88-vdW single point on a slab in our DFT code, with a search for lower electronic states, 2 runs (54 to 56 atoms): 19 to 60 s each on 16 vCPUs (AMD EPYC, Intel Xeon).", "RPBE single point on a slab in our DFT code, with a search for lower electronic states, 2 runs (54 to 56 atoms): 16 to 21 s each on 16 vCPUs (AMD EPYC).", "searches for saddles and their ends with a learned potential, and not DFT (56 atoms): 12 s on one shared H100.", "rev-vdW-DF2 force constants of an adsorbate by finite differences in our DFT code (56 atoms): 125 s on 16 vCPUs (AMD EPYC)."]}